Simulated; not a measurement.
{"formula": "MnPd3", "space_group": "Pm-3m", "property": "optical response and colour of a metal", "method": {"name": "r²SCAN", "program": "dft", "known_error": "In our tests on 21 metals, its reflectance near 633 nm missed the measured one by 4 percentage points in the median, but by 19 to 28 in copper, TiN and AuAl₂, and in an earlier test by 38 in VN."}, "notes": ["The spectrum is that of independent particles, without local fields or spin–orbit coupling. The free electrons' damping isn't calculated, but taken as 0.1 eV. The transitions between bands are smeared by 0.1 eV, and their lifetimes, which would smooth peaks and dips, are left out.", "A reflectance is a flat surface's at normal incidence, and the colour is that of its mirror reflection in daylight. They and ε are means over polarisations. The film is free-standing and has that mean ε, and the sunlight is AM1.5G. The sphere is far smaller than the wavelength, and a value for a range is a mean over photon energy. The dip is the lowest clear local minimum from 390 to 750 nm, and its place is only rough.", "These are the figures of the magnetic order that is given, and can change much with that order. The plasma energy and colour can be far off if the moments are false. Its magnetic order, with its orbitals, has less symmetry than the structure, and so adds to any difference between polarisations. Domains, or warmth, would average that part out.", "The lowest plasmon is taken as the first energy at which ε₁ rises through zero with an ε₂ under 2, or under 5 if that zero is sharp. The strongest peak of energy loss can lie far higher. Over 8 eV ε₁ often grazes zero, so the plasmon can be many eV wide, and another zero could have counted. Its energy hasn't been tested against measurement.", "The remaining notes are on the crystal's structure and ground state.", "r²SCAN can give a metal moments that are too large, or that the real one lacks, and can choose the wrong order."], "caution": "The crystal's structure or ground state is in some doubt; see the notes after the results.", "structure": {"cell": {"a": 3.901}, "sites": [["Mn", "1a", 0, 0, 0], ["Pd", "3c", 0, 0.5, 0.5]], "relaxed_in": "r²SCAN", "starting_structure": "a calculated one from the Open Quantum Materials Database"}, "values": {"unscreened_plasma_energy_of_free_electrons_eV": 4.22, "polarisation_of_plasmon_and_onset": "in the direction in which the crystal conducts best", "lowest_plasmon_eV": 8.34, "interband_onset_eV": null, "reflectance_percent": {"450 nm": 61, "550 nm": 61, "633 nm": 57, "650 nm": 58}, "permittivity_at_633_nm": {"ε1": -3.3, "ε2": 19}, "dip_in_reflectance": {"wavelength_nm": 620, "reflectance_percent": 56}, "interband_ε2": {"0.5 eV": 110, "0.75 eV": 68, "1 eV": 40, "1.25 eV": 28, "1.5 eV": 26, "2 eV": 20, "3 eV": 12, "5 eV": 5.4}, "plasmonic_quality_−ε1/ε2_at_633_nm": 0.17, "colour_CIELAB": {"L*": 82, "a*": -4, "b*": 0, "C*": 4}, "sunlight_absorbed_by_an_opaque_piece_percent": 34, "daylight_through_a_10_nm_film_percent": 19, "width_of_hyperbolic_range_eV": null, "absorption_of_a_small_sphere_in_water_um2_per_um3": {"400 to 700 nm": 16, "700 to 1350 nm": 4.6}, "mean_interband_ε2_from_800_to_2500_nm": 49}, "ground_state": {"method": "r²SCAN", "program": "dft", "energy_above_hull_meV_per_atom": 0, "magnetic_order": "antiferromagnetic", "kind_of_order_is_decided_in_this_method": false}, "notes_on_the_results": {"notes": ["The free electrons' plasma energy is 4.22 eV (4.6 along a, 4.6 along b and 3.4 along c). The plasmon is given for light polarised in the direction in which the crystal conducts best. With the transitions between bands, the lowest plasmon lies at 8.34 eV, where that polarisation's ε₁ rises through zero and ε₂, with the free electrons' part, is 1.7.", "For light polarised in the direction in which the crystal conducts best, the ε₂ of the transitions between bands is already over 1 at 0.3 eV, the lowest energy that is looked at, so no onset is given. A clear window, in which it stays under 1 just above the plasmon, is looked for only where the plasmon lies under 5 eV.", "At 633 nm, depending on the polarisation, the reflectance runs from 55 to 60%, a contrast of 4 points by the unrounded values.", "The absorption of a small sphere of it in water has no strong, clear peak between 0.5 and 5 eV, but rises to 97 μm² per μm³ by 5 eV. The sphere's plasmon needs ε₁ near −3.5 and a small ε₂.", "The order of its spins splits polarisations that the structure makes alike, so its contrast between polarisations and any hyperbolic range may owe something to that order, and aren't given as values.", "The remaining notes are on the crystal's structure and ground state.", "The magnetic order is undecided, since the lowest states are too close to rank with confidence."]}, "run_times": {"this_property": ["r²SCAN single point with independent-particle optics (16 atoms, 864 k-points, 153 empty bands, spin-polarised): 3.0 h on 16 vCPUs (AMD EPYC)."]}}